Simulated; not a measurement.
{"formula": "Sc2Mg2Ag2AuZn", "space_group": "P-4m2", "property": "surface energy and work function", "of": {"face": "(0 0 1)", "terminations": ["AgAu, with ScMg at 1.67 Å beneath it as cut", "ScMg, with AgZn at 1.66 Å beneath it as cut"]}, "method": {"name": "r²SCAN on a slab", "program": "dft", "known_error": "In our r²SCAN tests, work functions were 0.2 eV too low on average and up to 0.7 (37 faces of 16 crystals), and five elements' mean surface energies within 21% of measurement; compounds' are untested."}, "notes": ["The surface stress is rough: in our test on one face of a metal, it went from 0.8 to 1.9 N/m with the mesh and the thickness.", "The cut breaks 9.1 Mg–Ag (2.89 Å), 9.1 Mg–Au (2.89 Å), 9.1 Sc–Ag (2.88 Å), 9.1 Sc–Au (2.88 Å), 9.1 Sc–Mg (3.33 Å), 4.5 Ag–Au (3.33 Å) and 4.5 Ag–Zn (3.33 Å) bonds per nm², for the two new faces together.", "The slab's two sides differ, so its energy and stress are their means, and any pair of numbers is in the order of the terminations.", "The slab is bare and stoichiometric. A learned potential (PET-OMat) chose its cut and starting positions, from which r²SCAN relaxed it, with its middle held. A reconstruction may have been missed, and no other thickness was tried.", "The values leave out spin–orbit coupling."], "values": {"mean_surface_energy_J_per_m2": 1.41, "work_function_eV": [4.21, 3.48], "mean_tensile_surface_stress_averaged_over_directions_N_per_m": 1.3, "outer_atoms_move_out_from_slab_middle_A": [{"Ag": 0.04, "Au": -0.15}, {"Mg": -0.03, "Sc": -0.09}]}, "structure": {"cell": {"a": 4.701, "c": 6.661}, "sites": [["Sc", "2g", 0, 0.5, 0.249], ["Mg", "2g", 0, 0.5, 0.7487], ["Ag", "1a", 0, 0, 0], ["Ag", "1c", 0.5, 0.5, 0.5], ["Au", "1b", 0.5, 0.5, 0], ["Zn", "1d", 0, 0, 0.5]], "relaxed_in": "r²SCAN", "starting_structure": "a calculated one from the Open Quantum Materials Database", "slab": {"atoms": 16, "thickness_A": 13.3, "surface_cell": {"a": 4.7, "b": 4.7, "gamma": 90.0}}}, "ground_state": {"method": "r²SCAN", "program": "dft", "energy_above_hull_meV_per_atom": 15, "magnetic_order": "none"}, "notes_on_the_results": {"notes": ["Another cut of this face gives 1.36 J/m², as the mean of its two sides."]}, "run_times": {"this_property": ["The learned potential PET-OMat, first guess at the structure, which DFT may not use (8 atoms): 12 s on 4 vCPUs (Intel Xeon).", "The learned potential PET-OMat, screening and relaxations of candidate slabs, 4 runs (at most 112 atoms): from 30 s (1 face) to 2.5 min (13 faces) on 16 vCPUs (AMD EPYC), summing to 4.2 min.", "r²SCAN relaxation in a fixed cell, 5 runs (cell with vacuum, 4 steps): from 30 s (16 atoms, 64 k-points) to 71 s (24 atoms, 48 k-points) on 16 vCPUs (Intel Xeon), summing to 4.2 min.", "r²SCAN single point, 5 runs (cell with vacuum): from 45 s (16 atoms, 144 k-points) to 75 s (24 atoms, 84 k-points) on 16 vCPUs (Intel Xeon), summing to 5.1 min.", "r²SCAN single point, 3 runs (8 atoms): from 49 s (1,440 k-points) to 2.1 min (1,428 k-points) on 4 vCPUs (Intel Xeon), summing to 4.5 min.", "Together these used 3.9 vCPU-hours.", "These runs were for 5 cuts of its faces together."]}}